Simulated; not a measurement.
{"conductor": "WC (WC type)", "boundary": "(21-32) twin boundary", "disorientation_deg": 77, "series": ["The resistance of grain boundaries in WC (WC type): twins by 180° about the boundary's normal", "The resistance of the (21-32) twin boundary in WC type conductors"], "method": "Landauer transmission at zero bias between two semi-infinite perfect crystals, from plane-wave PAW DFT in our DFT code, in r²SCAN, PBEsol, LAK (the meta-GGA of Lebeda, Aschebrock and Kümmel) and PBEsol+SOC (with spin–orbit coupling), all on one structure. The junction's potential comes from a slab of 172 atoms, with about 25 Å or more of each crystal, k-points that span 57 Å or more, Fermi–Dirac occupations at 300 K and no search for lower electronic states. Each crystal's potential comes from a bulk run of its own. The plane waves fade out smoothly around 390 eV in r²SCAN, 390 eV in PBEsol, 570 eV in LAK and 390 eV in PBEsol+SOC. The conductance per area, G, is averaged over the electrons' energies at 300 K, with the atoms at rest, and is summed over 1,842 inequivalent k-points in r²SCAN, which the program refined. With G₁ and G₂ the perfect crystals' ballistic conductances, the specific resistance is 1/G − (1/G₁ + 1/G₂)/2, a formula that takes the arriving electrons' directions to be randomised. 1 fΩ m² is 10⁻¹⁵ Ω m². In r²SCAN, PBEsol, LAK and PBEsol+SOC we left out the program's second self-consistent run, at 300 K and on refined k-points.", "structure_found_by": "The clean boundary is flat, ordered and at 0 K. 927 trials on interatomic potentials, ranked by the learned potential PET-MAD, proposed its forms, at the crystal's own composition. r²SCAN relaxed the best in a periodic bicrystal, whose boundaries are about 12 Å apart, and this is the lowest that ended soundly, or the simplest that ties with it. It was then set between two perfect crystals at r²SCAN's lattice, which were held at the offset of that bicrystal's grains, and r²SCAN relaxed the 18 Å between them again, in a slab with about 7 Å or more of each.", "tests": "On 15 ordered grain boundaries in 11 conductors, 25 Å of each crystal in the slab changed the resistance by at most 0.5%. Relaxing a region about 10 Å thicker around each of those boundaries changed its resistance by at most 2%. As a second code, SIESTA with TBtrans repeated 200 of our smaller ordered boundaries in PBEsol, on the same structures and by the same formula. Of those, 95 had a guest, and 183 were drawn at random. It gave no result on 2 more. Our DFT code's whole resistance differed from SIESTA's by a median 1.3%, and by at most 20%.", "lab_check": "We found no usable measurement of the resistance of a boundary or fault in such a compound. On elemental metals' clean boundaries this method missed its lab check, as in earlier studies, since real polycrystals resisted up to several times as much.", "results": {"r²SCAN": {"specific_resistance_fOhm_m2": 8.32, "conductance_per_fOhm_m2": 0.08359, "perfect_crystal's_ballistic_conductance_per_fOhm_m2": 0.274, "percent_of_channels_reflected": 69.5, "program's_estimate_of_the_k_sum's_error_in_the_conductance_percent": 0.7}, "PBEsol": {"specific_resistance_fOhm_m2": 7.23, "conductance_per_fOhm_m2": 0.09537, "perfect_crystal's_ballistic_conductance_per_fOhm_m2": 0.307, "percent_of_channels_reflected": 69.0, "program's_estimate_of_the_k_sum's_error_in_the_conductance_percent": 0.8}, "LAK": {"specific_resistance_fOhm_m2": 10.1, "conductance_per_fOhm_m2": 0.06742, "perfect_crystal's_ballistic_conductance_per_fOhm_m2": 0.21, "percent_of_channels_reflected": 67.9, "program's_estimate_of_the_k_sum's_error_in_the_conductance_percent": 0.7}, "PBEsol+SOC": {"specific_resistance_fOhm_m2": 7.67, "conductance_per_fOhm_m2": 0.08884, "perfect_crystal's_ballistic_conductance_per_fOhm_m2": 0.278, "percent_of_channels_reflected": 68.1, "program's_estimate_of_the_k_sum's_error_in_the_conductance_percent": 0.8}}, "range_across_methods_as_percent_of_their_mean": 34.1, "resistivity_that_one_such_boundary_across_a_line_every_10_nm_would_add_uOhm_cm": {"r²SCAN": 83.2, "PBEsol": 72.3, "LAK": 101, "PBEsol+SOC": 76.7}, "copper_calculated_likewise": {"boundary": "Σ5 (210)[001] symmetric tilt boundary", "specific_resistance_fOhm_m2": {"r²SCAN": 0.142, "PBEsol": 0.14, "LAK": 0.146}, "this_boundary's_over_that": {"r²SCAN": 59, "PBEsol": 52, "LAK": 69}}, "the_boundary": {"about": "In r²SCAN, for the clean boundary in the periodic bicrystal. A bond joins unlike atoms within 2.75 Å. An atom is disturbed if its neighbours lie, as a root mean square, over a tenth of the shortest bond from their places in either grain.", "lattice_constants_A": [2.913, 2.913, 2.836], "energy_J_m2": 3.679, "excess_volume_A3_per_A2": 0.23, "repeat's_area_A2": 26.3, "the_boundary's_plane_is": "no mirror or glide plane", "disturbed_atoms_per_nm2": 45.6, "net_bonds_missing_per_nm2": 11.4, "shortest_distances_A": {"bicrystal": {"C–C": 1.44, "C–W": 2.1, "W–W": 2.57}, "bulk": {"C–C": 2.84, "C–W": 2.2, "W–W": 2.84}}}, "its_electrons": {"method": "r²SCAN", "percent_reflected_at_0.15_eV_below_the_Fermi_level_at_it_and_0.15_eV_above": [75, 69, 69], "least_and_most_Bader_charge_e": {"between_the_crystals": {"C": [-1.51, -0.98], "W": [1.05, 1.53]}, "in_the_lower_crystal": {"W": 1.49, "C": -1.49}}}, "structure": {"repeat_in_the_plane_A": [[4.0651, 0.0, 0.0], [-0.1088, 6.4779, 0.0]], "lower_crystal": {"fills_the_heights_below_A": 2.892, "vectors_A": [[4.0651, 0.0, 0.0], [-0.1088, 6.4779, 0.0], [-1.0435, 2.6017, 0.7912]], "atoms_A": [["W", 0.504, 4.216, 5.925], ["C", -0.485, 4.888, 7.771]]}, "atoms_between_A": [["C", 1.493, 2.233, 3.024], ["W", 3.526, 2.888, 3.552], ["C", 0.449, 4.834, 3.817], ["W", 2.483, 5.49, 4.343], ["C", 3.579, 0.959, 4.606], ["W", 1.547, 1.612, 5.135], ["C", 2.536, 3.56, 5.398], ["W", 0.504, 4.216, 5.925], ["C", 1.491, 6.16, 6.19], ["W", 3.63, 0.339, 6.714], ["C", 0.557, 2.28, 6.981], ["W", 2.591, 2.946, 7.504], ["C", 3.577, 4.892, 7.766], ["W", 1.541, 5.549, 8.303], ["C", 2.639, 1.001, 8.571], ["W", 0.604, 1.654, 9.08], ["C", 1.605, 3.615, 9.335], ["W", 3.656, 4.249, 9.871], ["C", 0.523, 6.259, 10.142], ["W", 2.648, 0.355, 10.673], ["C", 3.673, 2.321, 10.887], ["W", 1.668, 3.071, 11.42], ["C", 2.775, 4.906, 11.711], ["W", 0.514, 1.023, 12.463], ["C", 3.495, 5.632, 12.719], ["W", 1.448, 4.932, 13.332], ["C", 0.573, 2.952, 13.499], ["W", 2.528, 2.304, 14.098], ["C", 1.5, 0.388, 14.327], ["W", 3.428, 6.195, 14.858], ["C", 2.455, 4.223, 15.124], ["W", 0.438, 3.581, 15.632], ["C", 3.507, 1.641, 15.915], ["W", 1.473, 0.986, 16.446], ["C", 0.368, 5.517, 16.699], ["W", 2.409, 4.863, 17.231], ["C", 1.414, 2.918, 17.49], ["W", 3.452, 2.262, 18.024], ["C", 2.459, 0.314, 18.285], ["W", 0.321, 6.138, 18.813], ["C", 3.395, 4.191, 19.074], ["W", 1.365, 3.537, 19.604], ["C", 0.374, 1.589, 19.867], ["W", 2.408, 0.935, 20.396], ["C", 1.309, 5.465, 20.659], ["W", 3.343, 4.811, 21.187]], "upper_crystal": {"fills_the_heights_above_A": 21.318, "vectors_A": [[-4.0651, 0.0, 0.0], [0.1088, -6.4779, 0.0], [1.0435, -2.6017, 0.7912]], "atoms_A": [["W", 3.452, 2.262, 18.022], ["C", 4.441, 1.59, 19.868]]}}, "run_times": ["r²SCAN relaxation between two leads, in our DFT code (82 atoms): 12 s on one H100.", "r²SCAN transmission in our DFT code (172 atoms): 206 s on one H100.", "PBEsol transmission in our DFT code (172 atoms): 177 s on one H100.", "LAK transmission in our DFT code (172 atoms): 315 s on one H100.", "PBEsol+SOC transmission in our DFT code (172 atoms): 818 s on one H100."]}